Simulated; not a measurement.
{"what": "One Ar atom of 25 eV hits Si(100)-(2×1), with one Cl on each dimer atom, along the normal, as an ion from a plasma would", "aimed_at": "a point 0.1 Å from the highest atom, which is Cl", "series": "Other records change one of the energy, the projectile, the angle, the aim and the surface.", "method": "Born–Oppenheimer dynamics on r²SCAN forces from plane-wave PAW DFT in VASP, at a cutoff of 400 eV, with the PAW files Si_GW, H_GW, Cl_h and Ar_GW, the Γ point, Gaussian smearing of 0.08 eV and no dipole correction. Our script moved the atoms by velocity Verlet, with a varying time step. The slab was relaxed in r²SCAN, to forces of 0.03 eV/Å, and starts at rest, with no thermal or zero-point motion. The Ar arrives as a neutral atom with 25 eV far from the surface, and stands for an ion that has been neutralised on its way in. The atoms at the slab's back are on weak springs, with friction and a mass of at least 16 daltons, so that they take up the shock as a deep solid would. Atoms over 6.1 Å to the side of the first contact have a weaker friction, which takes up what would have spread sideways, unless the projectile has touched them or they're off their sites. Spin-polarised states are tried as atoms come loose. They're also tried every 70 steps while a bond is broken. If a trial's state is lower, and the atom or group that gains the moment is loose, that gets the difference back as motion, having been pulled back by too high a state. Otherwise the difference is lost. Whatever comes clear of the slab is taken out of the cell, and its energy is corrected for the rest of its way by calculating it and the slab apart. The run ends 60 fs after the last atom had 1 eV or was on its way out, or at a limit of time or steps. It goes on for up to 510 fs after the hardest collision while a halogen, or a projectile heavier than He, is driven in and most of the energy is potential, since it may then rebound. If a bond has changed, an atom other than H is over 2 Å from its place, or the slab has gained or lost an atom, it's then relaxed with its back held, which is a sudden quench.", "surface": "The slab was cut from the bulk crystal, with 7 atomic layers and an H-capped back. The lowest 2 layers and their H are held. For this impact it was repeated sideways, to 2 times the area and thickened by 2.7 Å of its crystal. The cell is Si₁₄₄Cl₁₆H₃₂, over 236 Å², and 13.6 Å thick. Here only 64 atoms count as its back, and the rest are free.", "known_errors": "This is one trajectory, and no yield or mean. The first collision changes smoothly with the aim and the energy, but what leaves and what damage stays can change wholly with a shift of a few tenths of an Å, as a real surface's vibrations would bring. The surface is undamaged, where one under a plasma is soon disordered. The electrons stay in their ground state, so an ion's neutralisation energy and any heating of the electrons are left out. The usual cells' sizes and frictions were tested with the learned potential NEP89 and a ZBL repulsion, on 780 impacts of Ar at 25 to 75 eV on 13 surfaces, against cells of about 800 to 1,500 atoms, which for the amorphous ones were wider but no deeper. The projectile's fate was the same in 97%, and the energy that it kept differed by a mean 0.4% of the impact's. Where either cell lost an atom off its top, both lost as many in about 70%. The counts of broken bonds differed by 28% of their mean. This sort of impact hasn't been checked against measurements.", "depths": "Depths count down from the host's top, which is the highest atom of its own elements in the slab at rest, outside any loose molecule, and are negative above that. Bonds are judged by distance.", "first_atoms_near_the_line_of_flight_in_r²SCAN": [{"atom": "Cl", "depth_Å": -1.93, "off_the_line_by_Å": 0.1, "bonded_to": "1 Si", "its_shortest_bond_Å": 2.06, "Bader_charge_e": -0.73}, {"atom": "Si", "depth_Å": 0.0, "off_the_line_by_Å": 0.67, "bonded_to": "3 Si and 1 Cl", "its_shortest_bond_Å": 2.06, "Bader_charge_e": 0.68}, {"atom": "Si", "depth_Å": 1.21, "off_the_line_by_Å": 1.83, "bonded_to": "4 Si", "its_shortest_bond_Å": 2.35}, {"atom": "Si", "depth_Å": 3.84, "off_the_line_by_Å": 1.97, "bonded_to": "4 Si", "its_shortest_bond_Å": 2.37}], "outcome_in_r²SCAN": "The Ar is reflected, and keeps 0.46 eV (1.8% of its energy). Nothing else leaves within 548 fs. No bond is left broken or new.", "the_trajectory_in_r²SCAN": {"fs": 548, "steps": 220, "the_projectile's_greatest_depth_Å": -3.09, "its_closest_approaches_Å": {"Cl": 1.59}, "what_came_clear": [{"what": "Ar", "through": "the top", "clear_after_fs": 210, "kinetic_energy_far_away_eV": 0.46, "degrees_from_the_normal": 33, "turned_by_degrees": 147, "cost_of_the_rest_of_its_way_when_taken_out_eV": 0.01}], "greatest_kinetic_energy_of_one_of_the_slab's_atoms_eV": {"Si": {"in_the_trajectory": 11.21, "from_a_head-on_collision_of_two_free_atoms": 24.24}, "Cl": {"in_the_trajectory": 12.1, "from_a_head-on_collision_of_two_free_atoms": 24.91}}, "where_the_energy_is_at_the_end_eV": {"the_motion_of_all_that_left": 0.46, "the_motion_of_all_that_stayed": 8.25, "potential_energy": 8.19, "taken_up_by_friction": 8.28, "lost_by_the_total's_error": -0.18}, "some_steps": {"columns": ["fs", "the projectile's depth, Å", "its kinetic energy, eV", "its nearest atom, Å", "the slab's kinetic energy, eV", "the potential energy, eV"], "rows": [[0.8, -5.65, 25.01, "Cl 3.72", 0.0, -0.01], [6.6, -5.02, 24.95, "Cl 3.09", 0.0, 0.05], [12.3, -4.39, 24.2, "Cl 2.46", 0.01, 0.81], [18.3, -3.77, 19.05, "Cl 1.88", 0.38, 5.59], [25.1, -3.25, 5.04, "Cl 1.59", 6.21, 13.82], [30.4, -3.1, 0.34, "Cl 1.82", 13.95, 10.72], [71.0, -3.51, 0.47, "Cl 3.72", 13.42, 11.1], [113.7, -4.04, 0.46, "Cl 3.66", 5.26, 19.27], [155.7, -4.56, 0.47, "Cl 3.73", 5.23, 18.92], [197.7, -5.09, 0.47, "Cl 3.98", 8.42, 15.04], [239.5, null, null, null, 10.31, 12.59], [533.0, null, null, null, 8.34, 8.4]]}}, "the_hardest_collision": {"about": "The step with the greatest force on the projectile, before anything had left. Its potential energy counts from the slab at rest and the projectile far away, and is a single point in each method on r²SCAN's structures. ", "fs": 25.1, "depth_Å": -3.25, "nearest_atom": "Cl", "distance_Å": 1.59, "r²SCAN_force_eV_per_Å": 36.6, "the_projectile's_kinetic_energy_eV": 5.04, "potential_energy_eV": {"r²SCAN": 13.82, "r²SCAN+rVV10": 13.72, "PBEsol": 13.04, "RPBE": 13.88}, "the_methods'_spread": "0.84 eV, which is 3% of the impact's energy"}, "starting_structure": {"about": "36 atoms at and beneath the first contact, relaxed in r²SCAN. All places are in Cartesian Å, with x and y from the aim, and z from the host's top. The line of flight crosses x = y = 0 at z = 1.93.", "cell": [[10.872, 10.872, 0.0], [-10.872, 10.872, 0.0], [0.0, 0.0, 27.6]], "r²SCAN_gap_on_these_k-points_eV": 1.22, "atoms": ["Cl 2.60 -2.73 1.94", "Cl -2.83 2.70 1.94", "Cl 5.32 -0.01 1.94", "Cl -0.11 5.42 1.94", "Cl -0.11 -5.45 1.94", "Cl -5.55 -0.01 1.94", "Cl -0.09 -0.03 1.93", "Cl 2.62 2.69 1.93", "Cl -2.81 -2.75 1.93", "Si 2.11 -2.24 0.00", "Si -3.32 3.20 0.00", "Si 4.83 0.48 0.00", "Si -0.60 -4.96 0.00", "Si -0.60 5.91 0.00", "Si 0.40 -0.53 0.00", "Si 3.12 2.19 0.00", "Si -2.31 -3.25 0.00", "Si 3.91 -1.32 -1.21", "Si 1.19 -4.04 -1.21", "Si -1.53 4.12 -1.21", "Si -4.24 1.40 -1.21", "Si 1.33 1.27 -1.21", "Si -1.39 -1.45 -1.21", "Si 4.04 3.98 -1.21", "Si -4.11 -4.17 -1.21", "Si -0.10 2.69 -2.45", "Si -2.82 -0.02 -2.45", "Si 2.62 -0.03 -2.69", "Si -0.10 -2.75 -2.69", "Si -1.46 1.33 -3.84", "Si 1.26 4.05 -3.84", "Si -4.17 -1.39 -3.84", "Si 1.26 -1.39 -4.02", "Si 3.98 1.33 -4.02", "Si -1.45 -4.11 -4.02", "Si -0.12 0.00 -5.29"]}, "run_times": ["r²SCAN relaxation in VASP (192 atoms): 1,309 s on 32 vCPUs (AMD EPYC).", "single points of a free atom or molecule in VASP, in several spin states (r²SCAN) (1 atoms): 32 s on 16 vCPUs (AMD EPYC).", "a leg of a r²SCAN trajectory in VASP, 5 runs (193 atoms): 2,393 to 7,559 s each on 32 vCPUs (AMD EPYC, Intel Xeon).", "single points in VASP (r²SCAN, r²SCAN+rVV10, PBEsol, RPBE), 2 runs (192 to 193 atoms): 609 to 635 s each on 32 vCPUs (AMD EPYC).", "single points of a free atom or molecule in VASP, in several spin states (r²SCAN, r²SCAN+rVV10, PBEsol, RPBE) (1 atoms): 54 s on 16 vCPUs (AMD EPYC).", "r²SCAN single point in VASP, with Bader's charges by critic2 (192 atoms): 836 s on 32 vCPUs (Intel Xeon)."]}